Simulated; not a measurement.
{"formula": "ZnHfF6", "space_group": "Fm-3m", "property": "lattice thermal conductivity", "of": {"temperature_K": 300}, "method": {"name": "harmonic phonons by finite displacements in r²SCAN", "program": "Our DFT code for the forces and phonopy 4.13 for the interpolation, with our own scripts for the force constants and sums", "known_error": "In our tests of r²SCAN, 11 of 136 crystals with a measured structure had an imaginary mode, and in 7 crystals whose lowest mode was at 20i to 73i cm⁻¹, VASP's lay within 9 cm⁻¹ of it."}, "notes": ["The values leave out spin–orbit coupling.", "The remaining notes are on the crystal's structure and ground state.", "The gap of a halide in r²SCAN is typically 25 to 35% too narrow, by our tests."], "caution": "Some of these results are doubtful; see the notes after them.", "structure": {"cell": {"a": 8.029}, "sites": [["Zn", "4a", 0, 0, 0], ["Hf", "4b", 0.5, 0.5, 0.5], ["F", "24e", 0.251, 0, 0]], "relaxed_in": "r²SCAN", "starting_structure": "a calculated one from the Open Quantum Materials Database"}, "values": {"conductivity_W_per_m_K": null}, "ground_state": {"method": "r²SCAN", "program": "our DFT code", "energy_above_hull_meV_per_atom": 14, "magnetic_order": "none"}, "notes_on_the_results": {"notes": ["No conductivity was calculated, since the Boltzmann equation needs every phonon to be real.", "There are imaginary modes at 3 of the 8 wavevectors that were calculated. The lowest calculated mode is 33i cm⁻¹ at Γ. It has 100% of its kinetic energy on F. F moves furthest. So the crystal would distort at 0 K, unless zero-point motion prevents it. Heat can make such a structure stable, which harmonic phonons can't show."]}, "run_times": {"this_property": ["Our DFT code, r²SCAN single point, 32 runs: from 7 s (8 atoms, 4×4×4 k-mesh) to 45 s (32 atoms, 16 k-points) on 4 vCPUs (AMD EPYC), summing to 16 min.", "Our DFT code, r²SCAN DFPT permittivity and Born charges with their ground state (8 atoms, 4×4×4 k-mesh, further k-points of its own for the field's response): 15 s on 4 vCPUs (AMD EPYC).", "phonopy, phonon spectrum and thermal properties from given force constants (8 atoms): 3 s on 4 vCPUs (AMD EPYC).", "phonopy, phonon density of states from given force constants (8 atoms): 4 s on 4 vCPUs (AMD EPYC).", "Together these used 67 vCPU-minutes."]}}